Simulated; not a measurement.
{"series": "SiCl4* → SiCl3* + Cl* on CsCl-type RuSi(110)", "what_changes": "the layer that covers the face", "about": "These values are gathered from the members' own records, and the series may have further members that aren't given here. A pair of members is compared in the methods that have both. The methods disagree on it if two put it in opposite orders, each by more than any stated margin, and it's otherwise too close to tell if one is within that margin. Signs are counted likewise. A percentage is null where the mean size is within the margin. Agreement between methods doesn't show that they're right.", "quantities": [{"quantity": "the top above the free molecule, in eV", "methods_and_checks": ["Plane-wave PAW DFT. rev-vdW-DF2 made the structures and vibrations, from starts that learned potentials proposed, and r²SCAN+rVV10, optB88-vdW and RPBE are single points on those structures. optB88-vdW is close kin to rev-vdW-DF2, so their agreement shows little. RPBE has no dispersion, so it binds large fragments too weakly, to the slab and to each other. A star marks what is adsorbed. Energies are electronic, with no zero-point energy unless they say so. PET-MAD ran with D3 dispersion. A covered cell keeps its whole layer, and no barrier to getting through that is counted. Against 15 barriers of small molecules on Ru, Rh, Ir and NiAl, derived from measurements (three are those of functionals that match molecular beams, one of them RPBE), the mean absolute error was 0.41 eV (46% of the mean size) in rev-vdW-DF2, 0.50 (55%) in r²SCAN+rVV10, 0.35 (39%) in optB88-vdW and 0.16 (18%) in RPBE. On average rev-vdW-DF2 put the 7 from the gas 0.56 eV (77%) too low, the 5 splittings on the surface 0.29 eV (31%) too low and the 3 recombinations 0.28 eV (22%) too high. In rev-vdW-DF2, 29 differences between them of over 0.2 eV (0.87 on average) were 58% off, and 86% had the right sign. So rev-vdW-DF2 missed our pass mark (0.2 eV and 25%, with differences under 50% off and 85% right in sign). RPBE met it. Trends between faces are barely tested. No measured case had a halogen, a precursor or a large ligand, or was on Mo or a silicide. That check is of clean faces. Among spectators only two values were checked, water's binding among O on Ru and CO's barrier to burning among O on Rh (with 0.44 of a layer, against the measured 0.5), and the mean absolute error was 0.18 eV (20% of the mean size) in rev-vdW-DF2, 0.33 (37%) in r²SCAN+rVV10, 0.18 (21%) in optB88-vdW and 0.27 (30%) in RPBE. These are too few for a pass."], "members": [{"member": "none", "note": "The reactants are still whole on both sides of this saddle, so it only changes how they're bound. ", "rev-vdW-DF2": 0.22, "r²SCAN+rVV10": 0.19, "optB88-vdW": 0.21, "RPBE": 1.51}, {"member": "tmm*, 2 in the cell, or 2.1 a nm² (tmm is trimethylenemethane, C4H6)", "rev-vdW-DF2": 0.21, "r²SCAN+rVV10": 0.28, "optB88-vdW": 0.09, "RPBE": 1.48}, {"member": "PF3*, 3 in the cell, or 3.1 a nm²", "note": "The reactants are still whole on both sides of this saddle, so it only changes how they're bound. ", "rev-vdW-DF2": 0.52, "r²SCAN+rVV10": 0.47, "optB88-vdW": 0.42, "RPBE": 2.38}, {"member": "CO*, 6 in the cell, or 6.2 a nm²", "note": "Its own record lists doubts.", "rev-vdW-DF2": 0.68, "r²SCAN+rVV10": 0.63, "optB88-vdW": 0.59, "RPBE": 2.54}, {"member": "Cl*, 6 in the cell, or 6.2 a nm²", "note": "Its own record lists doubts.", "rev-vdW-DF2": 1.27, "r²SCAN+rVV10": 1.5, "optB88-vdW": 1.09, "RPBE": 3.1}, {"member": "F*, 12 in the cell, or 12.3 a nm²", "note": "On the lowest proposed path DFT couldn't converge this step's saddle, so the barrier is only an estimate, which may be too high or too low. Its own record lists doubts. ", "r²SCAN+rVV10": 2.6, "optB88-vdW": 3.11, "RPBE": 5.5}, {"member": "O*, 12 in the cell, or 12.3 a nm²", "note": "On the lowest proposed path DFT couldn't converge this step's saddle, so the barrier is only an estimate, which may be too high or too low. Its own record lists doubts. ", "rev-vdW-DF2": 1.68, "r²SCAN+rVV10": 1.66, "optB88-vdW": 1.5, "RPBE": 2.66}, {"member": "Si*, 14 in the cell, or 14.4 a nm²", "note": "Its own record lists doubts.", "rev-vdW-DF2": 0.41, "r²SCAN+rVV10": 0.66, "optB88-vdW": 0.28, "RPBE": 1.36}, {"member": "Ru*, 16 in the cell, or 16.5 a nm²", "note": "The saddle's mode hardly changes the reacting Cl–Si distance, so it's mainly another motion, such as a turn, a slide or an approach to the slab. Its own record lists doubts.", "rev-vdW-DF2": -0.62, "r²SCAN+rVV10": -1.04, "optB88-vdW": -0.66, "RPBE": 0.57}]}]}